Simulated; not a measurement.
{"material": "amorphous Al₄₃Si₂₁Hf₁₈Ta₁₈ oxide", "family": "amorphous high-κ oxides", "design": {"base": "Al", "second": "Hf", "second_percent": 18, "third": "Si", "third_percent": 21, "fourth": "Ta", "fourth_percent": 18, "nitrogen": 0}, "nominal_atomic_percent": {"Al": 14.96, "Hf": 6.26, "O": 65.22, "Si": 7.3, "Ta": 6.26}, "method": "One cell of this glass, which learned potentials quenched from the melt and DFT then relaxed. One cell's values scatter about the glass's. Springs kept the hot anions from pairing. So fast a quench leaves more disorder than a real glass has, and the composition may really crystallise or unmix. VASP then calculated the cells in r²SCAN+rVV10 at one k-point, without spin. A cell counts as relaxed if no force is over 0.15 eV/Å. A learned potential proposes how the ions follow a strain or a field, and directions in which it slides are pinned. That can leave one cell's modulus a fifth too high. The moduli are Voigt's averages, an upper bound. Neighbours are counted within 1.32 times the cation's usual distance to its three nearest anions, and their means are over the cations. The mean bond length averages each kind of bond's median. The formation energy is from the elements' crystals and molecules, whose runs had their own cutoff and k-meshes, with no correction. The electrons' responses are plain r²SCAN's. The spectrum is of independent electrons on a finer mesh, with the empty bands raised by HSE06's shift. Tauc's line is fitted where α is 30,000 to 200,000 per cm, and no gap is given where it ends well below the cells' lowest transitions. The index is at 633 nm, from ε∞ in a finite field, with that spectrum's dispersion.", "check_against_measurements": {"summary": "Against measurements on dense films and bulk glasses of oxides and oxynitrides, this method's mean error, and its root-mean-square error in a change, were: density 1% low and 5% (45 cases); Young's modulus 18% low and 21% (29 cases); index 1% high and 3% (34 cases); dielectric constant κ 3% low and 37% (76 cases); Tauc gap 13% low and 23% (31 cases, and 1 with no value). Over amorphous materials of all sorts, they were 1% high and 2% for 50 bond lengths, and 1% high and 13% for 53 coordination numbers. No formation energy or thermal conductivity was compared.", "properties": {"density": {"bar": "met", "least_change_taken_as_resolved": "12%"}, "Young's modulus": {"bar": "missed, with an error in a change of 21% (23% among films), against a bar of 11% and 64% for predicting no change", "least_change_taken_as_resolved": "26%"}, "refractive index": {"bar": "missed, with an error in a change of 4.1% among films, against a bar of 3.5% and 19% for predicting no change", "least_change_taken_as_resolved": "7%"}, "dielectric constant κ": {"bar": "missed, with an error in a change of 37% (45% among films), against a bar of 15% and 90% for predicting no change", "least_change_taken_as_resolved": "57%"}, "Tauc gap": {"bar": "missed, with an error in a change of 23%, against a bar of 9% and 39% for predicting no change", "least_change_taken_as_resolved": "26%"}, "mean bond length": {"bar": "missed, with an error in a change of 2.7% among films, against a bar of 2% and 22% for predicting no change", "least_change_taken_as_resolved": "4%"}, "mean coordination number": {"bar": "missed, with an error in a change of 13% (15% among films), against a bar of 10% and 69% for predicting no change", "least_change_taken_as_resolved": "17%"}}}, "atoms_in_the_cell": {"Al": 16, "Hf": 6, "O": 67, "Si": 8, "Ta": 6}, "density_g_per_cm3": 4.68, "youngs_modulus_gpa": 86.147, "mean_coordination": 4.611, "mean_bond_length_angstrom": 1.836, "formation_energy_ev_per_atom": -3.171, "bulk_modulus_gpa": 63.426, "shear_modulus_gpa": 33.819, "failures": [], "structure_from_the_learned_potential": {"cubic_cell_side_angstrom": 11.198, "positions_angstrom": {"Al": [[3.347, 0.51, 5.265], [6.776, 1.017, 8.04], [4.115, 1.011, 8.42], [8.083, 9.155, 10.515], [8.058, 3.727, 2.026], [1.034, 6.808, 10.929], [5.437, 8.7, 1.328], [9.219, 5.772, 10.941], [5.64, 9.539, 4.288], [2.442, 8.966, 1.53], [2.168, 10.295, 7.752], [5.513, 0.451, 2.853], [0.921, 1.665, 9.143], [0.54, 9.36, 10.112], [4.492, 2.395, 0.338], [7.414, 9.446, 7.078]], "Hf": [[5.259, 8.943, 9.028], [5.084, 3.246, 6.527], [1.333, 8.94, 4.822], [9.927, 10.753, 8.282], [9.433, 0.953, 0.258], [1.587, 4.069, 0.564]], "O": [[2.284, 0.976, 1.433], [3.201, 3.67, 7.118], [3.548, 10.019, 0.632], [10.939, 5.611, 11.101], [4.512, 10.933, 4.2], [0.659, 3.374, 2.224], [7.786, 1.976, 9.187], [3.851, 7.951, 1.982], [5.944, 9.935, 2.509], [11.021, 1.955, 4.334], [9.931, 9.486, 9.985], [8.382, 5.367, 1.313], [2.442, 10.341, 5.993], [8.061, 11.063, 7.585], [2.334, 5.8, 0.135], [10.952, 8.234, 3.933], [1.81, 9.947, 2.861], [6.85, 10.279, 5.411], [7.795, 6.469, 7.144], [0.68, 4.337, 5.302], [8.515, 2.572, 0.83], [0.145, 10.751, 4.448], [2.31, 1.349, 4.126], [2.311, 0.81, 8.351], [5.071, 6.853, 8.832], [0.907, 7.673, 9.387], [4.615, 3.036, 4.518], [3.375, 9.433, 8.656], [10.285, 6.736, 7.792], [9.059, 3.64, 3.459], [6.013, 8.978, 10.912], [5.139, 7.894, 4.288], [3.826, 1.123, 10.486], [5.721, 3.441, 10.884], [7.422, 8.983, 8.872], [5.376, 2.311, 8.459], [6.369, 7.25, 1.74], [1.475, 5.743, 7.899], [3.462, 3.58, 1.248], [9.507, 6.518, 5.265], [6.776, 1.72, 6.31], [10.788, 5.712, 3.172], [9.032, 8.789, 6.684], [1.115, 8.413, 0.497], [4.104, 5.567, 3.206], [2.538, 7.535, 4.131], [0.49, 2.913, 7.919], [1.453, 2.765, 10.39], [5.011, 5.362, 6.019], [5.912, 8.396, 6.953], [10.803, 0.61, 6.802], [8.727, 7.424, 2.893], [6.422, 4.065, 2.53], [8.257, 4.824, 9.867], [0.569, 9.915, 8.347], [8.16, 10.72, 0.179], [1.096, 8.017, 6.606], [4.988, 1.787, 1.898], [1.409, 10.877, 10.578], [8.927, 0.61, 5.025], [10.743, 0.667, 1.731], [6.831, 1.154, 3.706], [8.534, 7.485, 0.144], [5.499, 11.007, 8.46], [6.328, 4.459, 7.88], [10.463, 1.02, 9.598], [4.121, 1.328, 6.58]], "Si": [[7.895, 6.932, 1.613], [9.165, 7.17, 6.704], [2.757, 0.14, 0.118], [0.653, 7.145, 7.861], [3.954, 7.169, 3.475], [7.342, 0.693, 5.136], [10.004, 6.991, 3.797], [10.493, 0.696, 5.244]], "Ta": [[1.088, 0.584, 2.908], [4.676, 3.796, 2.861], [1.454, 4.124, 6.992], [5.905, 6.427, 7.239], [6.915, 3.588, 9.474], [10.867, 3.866, 3.701]]}}, "structure_relaxed_by_dft": {"cubic_cell_side_angstrom": 11.129, "positions_angstrom": {"Al": [[3.334, 0.507, 5.233], [6.734, 1.042, 8.002], [4.073, 1.006, 8.397], [7.994, 9.09, 10.475], [8.017, 3.696, 2.049], [1.048, 6.751, 10.906], [5.37, 8.643, 1.304], [9.171, 5.739, 10.886], [5.618, 9.455, 4.268], [2.425, 8.917, 1.562], [2.129, 10.23, 7.712], [5.498, 0.432, 2.818], [0.838, 1.666, 9.015], [0.524, 9.284, 10.1], [4.467, 2.394, 0.307], [7.355, 9.412, 7.016]], "Hf": [[5.228, 8.89, 8.963], [5.033, 3.224, 6.485], [1.309, 8.899, 4.784], [9.824, 10.566, 8.224], [9.362, 0.939, 0.238], [1.546, 4.031, 0.531]], "O": [[2.295, 0.978, 1.415], [3.168, 3.592, 7.155], [3.576, 9.933, 0.645], [10.893, 5.535, 11.068], [4.502, 10.858, 4.176], [0.69, 3.272, 2.215], [7.755, 1.999, 9.145], [3.816, 7.888, 2.0], [5.925, 9.847, 2.493], [10.983, 1.969, 4.362], [9.852, 9.403, 9.976], [8.326, 5.315, 1.307], [2.414, 10.279, 5.958], [7.994, 11.028, 7.517], [2.363, 5.746, 0.13], [10.936, 8.229, 3.721], [1.849, 9.933, 2.877], [6.829, 10.221, 5.363], [7.713, 6.483, 6.89], [0.748, 4.373, 5.228], [8.487, 2.582, 0.821], [0.148, 10.699, 4.425], [2.32, 1.389, 4.116], [2.259, 0.808, 8.299], [5.059, 6.806, 8.766], [0.891, 7.611, 9.375], [4.59, 2.972, 4.497], [3.344, 9.378, 8.616], [10.165, 6.71, 7.817], [9.01, 3.634, 3.489], [6.013, 8.906, 10.837], [5.148, 7.797, 4.286], [3.81, 1.109, 10.393], [5.672, 3.481, 10.814], [7.411, 8.928, 8.797], [5.346, 2.317, 8.423], [6.282, 7.173, 1.717], [1.457, 5.72, 7.862], [3.412, 3.527, 1.227], [9.641, 6.536, 5.233], [6.731, 1.744, 6.268], [10.755, 5.682, 3.056], [9.023, 8.792, 6.66], [1.098, 8.342, 0.554], [4.041, 5.494, 3.198], [2.538, 7.484, 4.163], [0.389, 2.924, 7.821], [1.402, 2.74, 10.276], [4.861, 5.331, 5.967], [5.834, 8.398, 6.902], [10.761, 0.558, 6.809], [8.62, 7.337, 2.928], [6.386, 4.042, 2.55], [8.22, 4.852, 9.762], [0.557, 9.803, 8.321], [8.055, 10.672, 0.176], [0.997, 7.967, 6.55], [4.988, 1.758, 1.845], [1.417, 10.755, 10.545], [8.889, 0.64, 5.015], [10.671, 0.658, 1.718], [6.807, 1.158, 3.662], [8.482, 7.44, 0.17], [5.478, 10.948, 8.436], [6.305, 4.463, 7.77], [10.374, 0.958, 9.525], [4.106, 1.292, 6.564]], "Si": [[7.814, 6.868, 1.619], [9.143, 7.159, 6.637], [2.764, 0.119, 0.116], [0.616, 7.108, 7.843], [3.937, 7.091, 3.48], [7.306, 0.713, 5.105], [9.997, 6.967, 3.709], [10.45, 0.703, 5.254]], "Ta": [[1.086, 0.638, 2.893], [4.635, 3.729, 2.834], [1.442, 4.105, 6.947], [5.828, 6.395, 7.132], [6.871, 3.609, 9.403], [10.833, 3.854, 3.677]]}}, "run_times": ["melt and quench on the learned potential PET-MAD-S 1.6 (with VASP's single points, to correct its pressure), 6 runs (98 to 103 atoms): 3,601 to 7,582 s each on 4 vCPUs (AMD EPYC, Intel Xeon).", "r²SCAN+rVV10 relaxation in VASP, 6 runs (98 to 103 atoms): 391 to 658 s each on 16 vCPUs (AMD EPYC, Intel Xeon).", "r²SCAN response to a field in VASP, 4 runs (98 to 103 atoms): 830 to 2,167 s each on 16 vCPUs (AMD EPYC, Intel Xeon).", "r²SCAN+rVV10 force constants in VASP, 4 runs (98 to 103 atoms): 434 to 761 s each on 16 vCPUs (AMD EPYC).", "r²SCAN+rVV10 elastic constants in VASP, 6 runs (98 to 103 atoms): 614 to 1,551 s each on 16 vCPUs (AMD EPYC, Intel Xeon).", "HSE06 levels in VASP, 4 runs (98 to 103 atoms): 180 to 263 s each on 16 vCPUs (AMD EPYC).", "r²SCAN optical spectrum in VASP, 4 runs (98 to 103 atoms): 416 to 440 s each on 16 vCPUs (AMD EPYC, Intel Xeon)."]}